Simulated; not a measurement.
{"formula": "Sr2FeGe2O7", "space_group": "P2_12_12", "property": "lattice thermal conductivity", "of": {"temperature_K": 300}, "method": {"name": "the phonons' Boltzmann equation with three-phonon, four-phonon and isotope scattering but none by spins, and wave-like tunnelling between branches, on forces from r²SCAN+U", "program": "The DFT code, phono3py 4.13 and FourPhonon 1.3, with our own scripts for the force constants", "known_error": "In our tests near 300 K, some in PBEsol, crystals that were too anharmonic for this method or had imaginary modes came out at 0.3 to 4 times the measured value."}, "notes": ["The crystal is taken as perfectly ordered, and any mixing of its elements on one kind of site, as in a solid solution, would usually lower the conductivity, and greatly if their masses differ widely.", "The forces are those of the antiferromagnetic state that was calculated, at 0 K. Heat that the spins carry is left out, and so is their scattering of phonons. That scattering would lower the lattice's part, above all where the spins are disordered. In our test at 300 K, MnF₂, MnO and MnTe, and NiO and Fe₂O₃ with a U, came out at 0.7 to 1.4 times their measured conductivities, but Cr₂O₃ at 3.4 times.", "An element's sites are numbered in the order in which the structure lists them.", "Wavevectors q are in the reciprocal axes of the conventional cell.", "The remaining notes are on the crystal's structure and ground state.", "In our tests on oxides, the gap in r²SCAN with a U missed measured ones by 0.5 eV on average, and was about as often too wide as too narrow.", "r²SCAN+U can choose the wrong magnetic order, or give one to a crystal that really has none.", "With a U, an order of the d orbitals can distort a crystal far more than it really does."], "caution": "Some of these results are doubtful; see the notes after them.", "values": {"conductivity_W_per_m_K": null}, "structure": {"cell": {"a": 8.206, "b": 8.336, "c": 5.297}, "sites": [["Sr", "4c", 0.1658, 0.3342, 0.0073], ["Fe", "2a", 0, 0, 0.5054], ["Ge", "4c", 0.1403, 0.6417, 0.5491], ["O", "2b", 0, 0.5, 0.683], ["O", "4c", 0.0764, 0.815, 0.709], ["O", "4c", 0.1369, 0.6376, 0.2239], ["O", "4c", 0.1803, 0.0867, 0.2942]], "relaxed_in": "r²SCAN+U (U = 2.5 eV on Fe)", "starting_structure": "a guess, made by putting other elements into a known structure and scaling its cell"}, "ground_state": {"method": "r²SCAN+U", "program": "dft", "energy_above_hull_meV_per_atom": 0, "magnetic_order": "antiferromagnetic"}, "notes_on_the_results": {"notes": ["The conductivity isn't settled, since at 300 K the calculated widths of its phonons are on average 25.5% of their frequencies, counting none as over 100%, and we trust this perturbation theory only up to 8%. The fitted force constants give no imaginary phonon.", "The solution itself came to 0.72 W/(m K), as a mean over directions. That and the figures below may be far off, and count as no values. In our tests, crystals that were too anharmonic mostly came out at 0.4 to 0.9 times their measured conductivities, but CuI at 4 times. The force constants were fitted to the forces in 70 randomly displaced supercells, with Born charges found by perturbation theory with PBEsol+U, on the crystal as relaxed in that, with a U of 3.5 eV on Fe.", "By direction, the solution came to 0.80 W/(m K) along a, 0.79 along b and 0.56 along c.", "The heat capacity is 2.14 MJ/(m³ K). In displacements as large as classical thermal motion's, the cubic forces are 17% of the harmonic ones. The strongest bonds set that figure, which says little of a loosely held atom. Over all the modes, most of which carry little heat, the phonons' widths are on average 25.5% of their frequencies. Four-phonon collisions make 29% of the scattering of those that carry the heat.", "Half of the heat is carried by phonons below 145 cm⁻¹, and nine tenths below 530, in a spectrum that reaches 858 and whose widest gap runs from 542 to 706. Half is carried by free paths of over 0.35 nm, in modes that hold 5.4% of the heat capacity. Half is carried by phonons that are faster than 1.6 km/s, and half by those that live longer than 0.24 ps. These medians follow whichever modes still carry the heat, so more scattering can raise them.", "By frequency, in steps of 100 cm⁻¹ from zero, the shares of the heat are 42, 17, 7, 16, 5, 2, 0 and 7%, with 3% above 800. By branch, counted from the lowest at each wavevector, the first 6 carry 6, 14, 12, 1, 2 and 3%, and the other 66 together 63%.", "These are the 8 modes with the largest shares of the heat on this mesh of 225 wavevectors, each with its number of equivalent wavevectors, its frequency, speed and lifetime, and their joint share: branch 3 at q = (0, 0, 1/9), ×2, 37 cm⁻¹, 5.2 km/s, 1.5 ps, 4.6%; branch 2 at q = (1/5, 0, 0), ×2, 24 cm⁻¹, 2.6 km/s, 3.6 ps, 3.5%; branch 3 at q = (1/5, 0, 0), ×2, 36 cm⁻¹, 4.2 km/s, 1.1 ps, 2.8%; branch 2 at q = (0, 1/5, 0), ×2, 24 cm⁻¹, 2.6 km/s, 2.7 ps, 2.6%; branch 2 at q = (0, 0, 1/9), ×2, 18 cm⁻¹, 2.5 km/s, 2.5 ps, 1.8%; branch 1 at q = (1/5, 0, 1/9), ×4, 25 cm⁻¹, 2.4 km/s, 1.2 ps, 1.5%; branch 2 at q = (1/5, 1/5, 0), ×4, 29 cm⁻¹, 2.4 km/s, 0.85 ps, 1.1%; branch 2 at q = (0, 1/5, 1/9), ×4, 30 cm⁻¹, 2.5 km/s, 0.77 ps, 1.1%. The modes nearest Γ also stand for the longer waves that the mesh misses, so their shares, and those of the lowest frequencies, depend on the mesh. The four-phonon rates are sampled at random, so the lifetime and share of a mode that is scattered mostly that way can be far off.", "It would be 13% higher without four-phonon scattering, the same with one isotope of each element, and the same by relaxation times, which treat every collision as resisting the flow. Tunnelling between modes gives 80% of it, or 0.58 W/(m K), which is left out of the shares of the heat above. In grains of 100 nm, whose walls scatter every phonon, it is 0.72 W/(m K), or 100% as much. That includes 0.58 W/(m K) of tunnelling, which was calculated again with the walls' scattering added to the modes' widths. Of the heat in those grains, tunnelling aside, half is carried below 151 cm⁻¹ and nine tenths below 532, and the lowest three branches carry 31%. With tunnelling, the conductivity within such a grain is 0.80 W/(m K) along a, 0.79 along b and 0.56 along c. Tunnelling isn't calculated again for the mean values without four-phonon scattering and with one isotope of each element, but is held at 0.58 W/(m K).", "By the fitted force constants, the lowest optical mode at Γ is 52 cm⁻¹, with 63% of its kinetic energy on Sr and 23% on Fe; and the lowest mode of the waves that double the cell, at q = (1/2, 1/2, 1/2), is 18 cm⁻¹, with 60% of its kinetic energy on O (24% on O4 and 19% on O2), 28% on Sr and 10% on Ge. Under 40 cm⁻¹ the fit can be off by tens of cm⁻¹, and can hide a weak instability. A mode can be low because its atoms are heavy, so these shares needn't show which atom is held most loosely.", "At 300 K its phonons are strongly damped. Heat then also shifts their frequencies, which is left out, and can change the value by a third or more.", "Its harmonic spectrum, by frozen waves, leaves it unsettled whether any mode is imaginary. The lowest came out at 5i cm⁻¹ at q = (0, 1/3, 0).", "The remaining notes are on the crystal's structure and ground state.", "The crystal's relaxation began in space group P-42_1m with 24 atoms in the primitive cell, and didn't keep that symmetry.", "The lowest calculated mixture of competing phases rests on the fitted energy of Fe, with which that metal's compounds are usually off by 0.1 eV for each of its atoms, and seldom by over 0.3. Alloys and other metal-rich compounds of Fe are left out in r²SCAN+U, and one of them might lower the mixture."]}, "run_times": {"this_property": ["Drawing of randomly displaced supercells: 3 s on 4 vCPUs (AMD EPYC).", "r²SCAN+U single point, 74 runs (spin-polarised): from 40 s (96 atoms, 3 k-points) to 11 min (120 atoms, 12 k-points) on 16 vCPUs (AMD EPYC), summing to 3.0 h.", "PBEsol+U single point, 4 runs (24 atoms, spin-polarised): from 14 s (16 k-points, light settings) to 33 s (24 k-points) on 4 vCPUs (AMD EPYC), summing to 87 s.", "PBEsol+U search for the lowest filling of the orbitals, 2 runs (24 atoms, 12 k-points, spin-polarised, light settings): 24 to 54 s each on 4 vCPUs (AMD EPYC).", "PBEsol+U relaxation, 2 runs (24 atoms, spin-polarised): 41 s (24 k-points, 8 steps) and 41 s (120 k-points, 2 steps) on 16 vCPUs (AMD EPYC).", "PBEsol+U single point with band energies, 2 runs (24 atoms, 120 k-points, spin-polarised): 34 s (bands at 10 k-points) and 47 s (bands at 68 k-points) on 16 vCPUs (AMD EPYC).", "PBEsol+U DFPT permittivity and Born charges with their ground state (24 atoms, 72 k-points, further k-points of its own for the field's response, spin-polarised): 3.7 min on 16 vCPUs (AMD EPYC).", "phono3py and FourPhonon, phonon Boltzmann transport with three-phonon scattering and randomly sampled four-phonon processes, after a fit of force constants to given forces (24 atoms, 225 three-phonon q-points): 6.2 min on 16 vCPUs (AMD EPYC).", "Together these used 52 vCPU-hours."]}}